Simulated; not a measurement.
{"formula": "Hg3AsO4", "space_group": "P2_1/c", "property": "relaxed structure and formation energy", "method": {"name": "r²SCAN", "program": "dft", "known_error": "On layered and molecular crystals in our tests, it missed measured formation enthalpies by 0.09 eV per atom on average, and without dispersion forces made volumes 4% too large. Its competing phases and elements may have used any of our builds. Put on one zero, their energies agreed within 0.13 meV per atom in nine of ten, but about one magnetic run in fifty ended in another state."}, "notes": ["The values with spin–orbit coupling rest on a further run, with no atom moved. All the others leave it out.", "The hull is built from a list of measured and predicted phases of these elements, in the same method. Most of those were relaxed by a learned potential and then loosely by DFT, which in a few left the potential's cell as it was.", "A label such as Hg1 counts that element's sites, in the structure's order."], "structure": {"cell": {"a": 8.967, "b": 5.121, "c": 14.435, "beta": 122.71}, "sites": [["Hg", "4e", 0.036, 0.1511, 0.0801], ["Hg", "4e", 0.2777, 0.1569, 0.4634], ["Hg", "4e", 0.4492, 0.6624, 0.1241], ["As", "4e", 0.2301, 0.632, 0.2737], ["O", "4e", 0.0478, 0.5241, 0.155], ["O", "4e", 0.2231, 0.5374, 0.384], ["O", "4e", 0.236, 0.5395, 0.7704], ["O", "4e", 0.4141, 0.5105, 0.2809]], "relaxed_in": "r²SCAN", "before_relaxation": {"source": "a measured one from the Crystallography Open Database", "space_group": "P2_1/c", "cell": {"a": 8.73, "b": 5.08, "c": 14.499, "beta": 122.29}, "sites": [["Hg", "4e", 0.042, 0.1312, 0.0847], ["Hg", "4e", 0.272, 0.141, 0.4584], ["Hg", "4e", 0.4427, 0.65, 0.1255], ["As", "4e", 0.234, 0.6219, 0.2744], ["O", "4e", 0.046, 0.527, 0.153], ["O", "4e", 0.214, 0.513, 0.374], ["O", "4e", 0.246, 0.529, 0.773], ["O", "4e", 0.42, 0.512, 0.281]]}}, "values": {"formation_energy_eV_per_atom": -0.821, "energy_above_hull_meV_per_atom": 0, "cohesive_energy_eV_per_atom": 2.77, "band_gap_eV": 1.09, "gap_is_direct": false, "least_direct_gap_eV": 1.48, "density_g_per_cm3": 8.82, "volume_Å3_per_atom": 17.43, "magnetic_order": "none", "formation_energy_with_spin_orbit_eV_per_atom": -0.817, "band_gap_with_spin_orbit_eV": 1.09, "least_direct_gap_with_spin_orbit_eV": 1.49, "dimensions_of_bonding": 2, "is_polar": false, "nearest_neighbours_Å": {"As–O": 1.68, "Hg–O": 2.17}, "neighbours": {"Hg1 and Hg3": "3 O (1 at 2.17 to 2.18 and 2 at 2.53 to 2.70 Å) and 1 Hg at 2.56 Å [HgO₃, with angles of 84, 85 and 89°]", "Hg2": "3 O (1 at 2.18, 1 at 2.55 and 1 at 2.79 Å) and 1 Hg at 2.56 Å [HgO₃, with angles of 75, 86 and 92°; 1 more O at 3.32 Å]", "As": "4 O (1 at 1.68, 2 at 1.70 and 1 at 1.71 Å) [AsO₄ tetrahedron]", "O1, O2 and O4": "1 As at 1.70 to 1.71 Å and 2 Hg (1 at 2.17 to 2.18 and 1 at 2.55 to 2.70 Å)", "O3": "1 As at 1.68 Å and 3 Hg (1 at 2.53, 1 at 2.59 and 1 at 2.79 Å)"}, "lowest_mixture_of_other_formulas": [{"formula": "Hg9(AsO4)4", "space_group": "R3c", "share_of_atoms": 0.906, "formation_energy_eV_per_atom": -0.876, "structure_is_from": "the Materials Project"}, {"formula": "Hg", "share_of_atoms": 0.094}], "energy_above_that_mixture_meV_per_atom": -27}, "measured": ["Measured at an unlisted temperature: a = 8.730 Å, b = 5.080 Å, c = 14.499 Å and β = 122.29° (Kamenar and Kaitner, Acta Crystallographica B, 1973; COD 9011143). The relaxed volume is 2.6% larger. In the measured cell, the relaxed fractional coordinates put every atom within 0.18 Å of its measured place.", "Measured: volume 16.99 Å³/atom (diffraction)."], "notes_on_the_results": {"notes": ["DFT reaches this structure both by itself and after a learned potential has taken the relaxation's first steps. No distortion of lower symmetry was looked for, except any that an order of spins or orbitals brings, so the crystal may be unstable against one.", "Through its 3 O, each Hg shares corners with 4 Hg (Hg–O–Hg 76 to 125°) and 3 As. Through its 4 O, As shares corners with 9 Hg.", "The strongest bonds, judged by their lengths, form layers, and the shortest contact between those is Hg–O at 2.55 Å.", "The formation energy is relative to solid Hg, black As (not its usual form) and O₂ molecules.", "Another structure of this formula, one from the Materials Project in space group P2_1/c too, lies 3 meV per atom above the crystal, which counts as a tie, and its volume is about 6% larger.", "The relaxed crystal is itself among the listed phases, one from the Materials Project, and the Materials Project or the COD lists a sample in its space group.", "No moments survive from a start with parallel spins.", "The band gap is indirect, from the zone-boundary point k = (0.5, 0, 0) to Γ. The least direct gap lies at Γ. Here k is in the reciprocal axes of the conventional cell.", "At its size, the gap in r²SCAN is typically 20 to 40% too narrow, by our tests, and can be under half the real one."]}, "run_times": {"relaxation_and_ground_state": ["The learned potential PET-MAD, first guess at the structure, which DFT may not use (32 atoms): 14 s on 4 vCPUs (Intel Xeon).", "r²SCAN single point, 2 runs (32 atoms, spin-polarised): 16 s (18 k-points) and 19 s (24 k-points) on 16 vCPUs (AMD EPYC).", "r²SCAN single point (32 atoms, 12 k-points): 19 s on 4 vCPUs (AMD EPYC).", "r²SCAN relaxation, 4 runs (32 atoms): from 12 s (12 k-points, 6 steps) to 25 s (18 k-points, 9 steps) on 16 vCPUs (AMD EPYC), summing to 78 s.", "r²SCAN single point with band energies, 3 runs (32 atoms, 18 k-points): from 12 s (bands at 11 k-points) to 26 s (bands at 56 k-points) on 16 vCPUs (AMD EPYC), summing to 51 s.", "r²SCAN+SOC single point with band energies (32 atoms, 12 k-points, bands at 12 k-points): 40 s on 16 vCPUs (AMD EPYC).", "Together these used 57 vCPU-minutes."]}}